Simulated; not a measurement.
{"title": "InCl(g) → InCl*, on GaSb(110)", "sort": "adsorption of a growth species", "process": "epitaxy on GaSb from the vapour, or its doping, pretreatment or contamination", "equation": "InCl(g) → InCl*", "surface": "GaSb(110): unreconstructed, and the face of cleavage rather than the usual one of growth. It is clean. In the equation, * marks a group on the surface.", "molecules": ["indium monochloride"], "series": [{"series": "adsorption of a growth species, as the reaction changes (crystal: GaSb; face: (110); cover: none)", "what_changes": "the reaction", "here": "InCl(g) → InCl*"}, {"series": "adsorption of a growth species, as the crystal changes (reaction: InCl(g) → InCl*; face: (110); cover: none)", "what_changes": "the crystal", "here": "GaSb"}], "method": {"slab": "The slab has 5 atomic layers, and was built at the bulk's r²SCAN+rVV10 lattice constants. Its lowest layer is held, as is the underside's ending of H. The top's reconstruction and cover were chosen, and weren't tested against others. For this record DFT relaxed all but the 24 held atoms of the slab's 72 (Ga₃₀Sb₃₀H₁₂), in a periodic cell of 12.95 by 12.21 Å at 90° (1.58 nm²) that is 27.5 Å high.", "dft": "Plane-wave PAW DFT in our DFT code, with a cutoff of 510 eV (around which the plane waves fade out), a 2×2 mesh of k-points shifted from Γ by 0.5 and 0.5 of a step, Gaussian smearing of 0.02 eV and a dipole correction. Each gas is one molecule in a box, at the same cutoff. Structures were converged on r²SCAN+rVV10's own forces, to 0.03 eV/Å unless a doubt says otherwise, by our optimiser, in which a learned potential only chooses the next point. Each energy is then a single point with a search for lower electronic states, magnetic ones included. The values in HSE06-D3(BJ), rev-vdW-DF2, RPBE and ωB97M-V are such single points on r²SCAN+rVV10's structures, and not those methods' own minima or saddles. RPBE has no dispersion term, so can put a state that dispersion binds, as it does a large adsorbed molecule, far too high.", "search": "Where a state's sites or forms were searched, that was done with the potential PET-MAD (PET-MAD-S 1.6, learned from r²SCAN without spin), with D3(BJ) added. DFT relaxed the lowest few, and its lowest is given, passing over any that were seen to have split or swapped atoms. A lower form may exist."}, "known_errors": ["This sort of step hasn't been checked against measurements. Where 17 of our saddles' energies from the gas were set against experiments, mostly for small molecules on silicon and metals, r²SCAN+rVV10 was off by 0.38 eV on average (70% of their mean size), and too low in 16. On the same structures the error was 0.30 eV (55%) in rev-vdW-DF2, 0.28 eV (51%) in RPBE.", "On our structures, mostly of non-metals, VASP's single points repeated 133 of r²SCAN+rVV10's barriers to 0.008 eV on average (1% of their mean size), and 159 reaction energies to 0.012 eV (1%). A finer k-mesh moved such values by under 0.01 eV on average (under 1%), and by 0.17 eV at most.", "Energies are electronic ones, extrapolated to no smearing, with no zero-point, thermal or entropy terms and no spin–orbit coupling. They hold for this slab and coverage, and the slab's size wasn't varied for this case."], "values": [{"quantity": "adsorption energy", "definition": "The energy with the molecule in the lowest place that was found, less that of the surface and the molecule apart, so it's negative where it binds. No path from the gas was calculated.", "eV": {"r²SCAN+rVV10": -1.58, "HSE06-D3(BJ)": -1.73, "rev-vdW-DF2": -1.29, "RPBE": -0.56, "ωB97M-V": -1.39}, "agreement": "The slab's 4 methods with dispersion agree on the sign, and span 0.44 eV, or 28% of r²SCAN+rVV10's value. RPBE, without dispersion, has the same sign as r²SCAN+rVV10."}], "states": {"about": "All of these are r²SCAN+rVV10's, unless a key names another method. An atom's number is its place in the cell, and a bonded neighbour is any atom within about 1.3 times the sum of the covalent radii, which at a saddle can be a mere contact. A slab's gap and edges are those of the whole thin slab at its k-points, surface states and underside included, so they aren't the material's own. Those points omit Γ, so they can overstate even the slab's gap, and serve only to compare states. Where a molecule has no bound empty level, its LUMO is a state of its box. The dipole is the whole cell's, and is positive where its positive end is on top.", "each": [{"state": "the surface", "formula": "Ga₃₀Sb₃₀H₁₂", "forms_relaxed_by_dft": 1, "gap_eV": {"r²SCAN+rVV10": 1.35, "HSE06-D3(BJ)": 1.69}, "band_edges_from_the_vacuum_eV": {"r²SCAN+rVV10": {"highest_filled": -5.06, "lowest_empty": -3.72}, "HSE06-D3(BJ)": {"highest_filled": -5.2, "lowest_empty": -3.51}}, "dipole_e_Å": 0.03}, {"state": "InCl in the gas", "formula": "InCl", "bonded_neighbours_Å": {"In1": "Cl2 2.41", "Cl2": "In1 2.41"}, "bader_charges_e": {"In1": 0.67, "Cl2": -0.67}, "homo_lumo_gap_eV": {"r²SCAN+rVV10": 4.3, "HSE06-D3(BJ)": 4.72}}, {"state": "InCl on the surface", "formula": "Ga₃₀InSb₃₀H₁₂Cl", "forms_relaxed_by_dft": 2, "bonded_neighbours_Å": {"In73": "Cl74 2.70, Ga8 2.92, Sb11 3.04", "Cl74": "Ga9 2.39, In73 2.70"}, "bader_charges_e": {"In73": 0.57, "Cl74": -0.66}, "gap_eV": {"r²SCAN+rVV10": 1.27, "HSE06-D3(BJ)": 1.6}, "band_edges_from_the_vacuum_eV": {"r²SCAN+rVV10": {"highest_filled": -5.01, "lowest_empty": -3.74}, "HSE06-D3(BJ)": {"highest_filled": -5.14, "lowest_empty": -3.54}}, "dipole_e_Å": 0.07, "positions_Å": "Ga8 4.36 5.66 15.69; Ga9 8.60 5.77 15.86; Sb11 6.45 10.50 16.13; In73 5.66 7.78 17.22; Cl74 8.28 7.30 17.66"}]}, "run_times": ["relaxations with the learned potential PET-MAD and D3(BJ) (74 atoms): 84 s on 8 vCPUs (AMD EPYC).", "r²SCAN+rVV10 relaxation in our DFT code, with the learned potential PET-MAD choosing the steps, 3 runs (72 to 74 atoms): 120 to 323 s each on 16 vCPUs (Intel Xeon).", "r²SCAN+rVV10 single point in our DFT code, with a search for lower electronic states, 3 runs (72 to 74 atoms): 141 to 301 s each on 16 vCPUs (AMD EPYC, Intel Xeon).", "rev-vdW-DF2 single point in our DFT code, with a search for lower electronic states, 2 runs (72 to 74 atoms): 99 to 112 s each on 16 vCPUs (AMD EPYC, Intel Xeon).", "RPBE single point in our DFT code, with a search for lower electronic states, 2 runs (72 to 74 atoms): 69 to 112 s each on 16 vCPUs (AMD EPYC).", "HSE06-D3(BJ) single point in our DFT code, with a search for lower electronic states (72 atoms): 995 s on 16 vCPUs (Intel Xeon).", "ωB97M-V single point in our DFT code, with a search for lower electronic states, 2 runs (72 to 74 atoms): 75 to 80 s each on one H100.", "r²SCAN+rVV10 relaxation of a molecule in our DFT code, with the learned potential PET-MAD choosing the steps (2 atoms): 14 s on 8 vCPUs (AMD EPYC).", "r²SCAN+rVV10 single point of a molecule in our DFT code, with a search for lower electronic states (2 atoms): 13 s on 8 vCPUs (AMD EPYC).", "rev-vdW-DF2 single point of a molecule in our DFT code, with a search for lower electronic states (2 atoms): 12 s on 8 vCPUs (AMD EPYC).", "RPBE single point of a molecule in our DFT code, with a search for lower electronic states (2 atoms): 6 s on 8 vCPUs (AMD EPYC).", "HSE06-D3(BJ) single point of a molecule in our DFT code, with a search for lower electronic states (2 atoms): 11 s on 8 vCPUs (AMD EPYC).", "ωB97M-V single point of a molecule in our DFT code, with a search for lower electronic states (2 atoms): 19 s on 8 vCPUs (AMD EPYC).", "HSE06-D3(BJ) single point in our DFT code, with a search for lower electronic states (74 atoms): 26 s on one H100."]}